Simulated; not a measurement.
{"formula": "ZrSiO4", "space_group": "I4_1/amd", "property": "the electronic and static permittivities, Born charges and optical vibrations at Γ", "method": {"name": "the dielectric response, starting from the crystal as relaxed in B3LYP", "program": "our DFT code", "run_in": "B3LYP", "as_run": ["Our DFT code calculated the response to a field and the vibrations at Γ by perturbation theory in B3LYP, for the relaxed crystal."], "by_quantity": ["birefringence: B3LYP, of the electrons alone, at long wavelengths; in size", "refractive index: B3LYP, of the electrons alone, at long wavelengths"], "in_general": "Perturbation theory gives the electronic permittivity and, except in most magnets, the Born charges. Where it can't take the ground state's functional, another stands in. Harmonic vibrations give the ions' part. Against measurements, r²SCAN's electronic permittivity was typically 5% off (HSE06's 2%), at worst 31% high or 66% low, and the top frequency 3%. Across 120 crystals, r²SCAN's static permittivity was typically 4% off below 20, and 21% above. Our DFT code gives the electrons' response and force constants. A repeat uses VASP. Our own scripts take slopes where runs give only forces or Berry phases, impose symmetry and sum rules, find the modes, and apply Gonze and Lee's formulas."}, "notes": ["Our DFT code calculated the response to a field and the vibrations at Γ by perturbation theory in B3LYP, for the relaxed crystal."], "structure": {"origin_choice": 2, "cell": {"a": 6.658, "c": 6.013}, "sites": [["Zr", "4a", 0, 0.75, 0.125], ["Si", "4b", 0, 0.25, 0.375], ["O", "16h", 0, 0.0666, 0.1961]], "relaxed_in": "B3LYP", "starting_structure": "a measured one from the Crystallography Open Database"}, "values": {"electronic_permittivity": 3.68, "static_permittivity": 12.5, "refractive_index": 1.918, "birefringence": 0.056, "lowest_optical_vibration_at_Γ_in_cm⁻¹": 155, "highest_vibration_at_Γ_without_the_longitudinal_shift_in_cm⁻¹": 992, "highest_vibration_at_Γ_with_the_longitudinal_shift_in_cm⁻¹": 1088}, "notes_on_the_results": {"notes": ["Electronic permittivity ε∞, with the ions held: 3.61 in the plane of a and b and 3.82 along c, with a mean of 3.68. Well below the gap and above the vibrations, the mean gives a refractive index of 1.918, and the birefringence is 0.056, with the higher index for a field along c.", "Born charges in e, as means over directions: Zr +5.13, Si +3.61 (principal values +3.22, +3.22 and +4.38), O −2.19 (principal values −3.18, −2.20 and −1.18).", "Static permittivity, with the ions free and the cell held: 12.7 in the plane of a and b and 12.0 along c, with a mean of 12.5. Of the 8.81 that the ions add to the mean, 4.84 comes from the vibration at 264 cm⁻¹ (kinetic energy 49% Zr and 43% O), 2.31 from that at 319 cm⁻¹ (55% O and 43% Zr) and 0.87 from that at 849 cm⁻¹ (61% O and 39% Si). The polar vibrations' mean frequency, weighted by what each adds and taken over inverse squares, is 302 cm⁻¹.", "Optical vibrations at Γ, without the longitudinal shift, run from 155 to 992 cm⁻¹, and number 33. The lowest one's kinetic energy is 100% O, and the highest one's 64% O and 36% Si. With the field that a long polar wave brings, the highest frequency in any direction is 1088 cm⁻¹, and that vibration's kinetic energy is 52% O and 47% Si."]}, "run_times": {"this_calculation": ["Our DFT code, B3LYP DFPT Γ-point phonons with their ground state (12 atoms, 4×4×4 k-mesh): 4.3 min on 16 vCPUs (Intel Xeon).", "Our DFT code, B3LYP single point (12 atoms, 3×3×3 k-mesh): 17 s on 16 vCPUs (Intel Xeon).", "Our DFT code, B3LYP DFPT permittivity and Born charges with their ground state (12 atoms, 3×3×3 k-mesh): 37 s on 16 vCPUs (Intel Xeon).", "Together these used 83 vCPU-minutes."]}}